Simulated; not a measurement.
{"property": "adsorption energy", "adsorbate": "EtOH", "adsorbate_name": "ethanol", "adsorbate_formula": "C2H6O", "surface": "W(110), with half a layer of O in threefold hollows (2×1)", "series": ["Adsorption of water and the alcohols, ROH, on W(110), with half a layer of O in threefold hollows (2×1), changing the group R", "Adsorption of ethyl compounds, EtX, on W(110), with half a layer of O in threefold hollows (2×1), changing the head group X", "Adsorption of EtOH on metals with adsorbed O, changing the metal, with its usual cover of O"], "definition": "The energy of the slab with one adsorbate, less those of the relaxed clean slab and the free adsorbate, so that a negative one means binding. It has no zero-point, thermal or spin–orbit term.", "method": "Plane-wave PAW DFT, with a dipole correction and Gaussian smearing of 0.2 eV, extrapolated to none. r²SCAN+rVV10 relaxed the slabs at a cutoff of 570 eV with a Γ-centred 3×3 mesh. rev-vdW-DF2 and vdW-DF2 each relaxed the lowest structure and its references again, with no search of its own (so a looser form may be lower in it) and with the slab scaled to its own lattice, at 510 eV (570 for vdW-DF2). The free adsorbate is in a box, at Γ with 0.01 eV of smearing, relaxed from a conformer that the learned potential OrbMol chose. The DFT code's cutoffs are the middle of a smooth edge, and its single points have its search for lower electronic states. The slab's runs have no spin.", "slab": "The slab was cut from the bulk crystal, with 4 atomic layers. The lowest 2 are held at the bulk's places. Its cell has 64 W and 8 O, and one adsorbate on one side, which is 0.88 per nm².", "search": "The learned potential PET-MAD with D3 and another learned potential proposed poses from 240 starts and 48 further moves. DFT took a few steps in 10 trials, and went on to relax 4. The search was for the whole molecule, and didn't look for its reactions, whose products may lie much lower. Starts were put in contact, so a barrier may lie between the gas and a structure here.", "known_errors": "This sort of face wasn't checked against measurements. On others r²SCAN+rVV10 mostly bound small adsorbates too strongly, with mean errors of 23% for atoms, radicals and CO on bare metals, 31% for other molecules there and 41% on bare conducting compounds. Against the RPA on its own structures, on Cu, Ru, Mo and TiN, r²SCAN+rVV10 bound molecules more strongly by 0.42 eV on average (44%, in 38 cases), and atoms and radicals by 0.45 eV (12%, in 17). rev-vdW-DF2 did so by 21% and 13%. In 70 random cases, two searches that were at least as thorough as this one differed by over 0.05 eV in five (by up to 1.2 eV, or about 50%), and in a sixth only one of them found a minimum with the molecule whole. So a lower structure is missed in a few per cent or more. In 25 cases, 1.3 to 2 times the area moved the energy by 0.02 eV on average (1%), and 0.19 at most. On ten metallic faces two more held layers moved CO's and O's energies by 0.06 eV on average (2%), and by 0.13 at most.", "adsorption_energy_eV": {"r²SCAN+rVV10": -1.03, "rev-vdW-DF2": -0.86, "vdW-DF2": -0.68}, "agreement": "The 3 functionals agree on the sign. They span 0.35 eV, or 34% of r²SCAN+rVV10's value.", "log10_of_the_desorption_rate_per_s": {"about": "Only an estimate, which takes the binding energy for the barrier. Its prefactor of 1e16 per second is assumed, and could be off by two or three powers of ten. Each 0.1 eV of error in the energy is about another, and r²SCAN+rVV10 mostly binds too strongly, so the true rate is probably higher, and may lie outside the range. A reaction may come first.", "150 °C": {"r²SCAN+rVV10": 4, "range_over_the_functionals": [4, 8]}, "300 °C": {"r²SCAN+rVV10": 7, "range_over_the_functionals": [7, 10]}}, "in_r²SCAN+rVV10": {"geometry": {"about": "A bond here is a distance within 0.4 Å of the sum of two covalent radii, or 0.3 Å with H.", "binding": "Its O is bonded to 2 W of the surface.", "bonds_to_the_surface": {"adsorbate O (which had bonds to 1 C and 1 H) to surface W (which had 1 O among its neighbours)": {"ang": [2.36], "bond_index_ICOBI": [0.2]}, "adsorbate O (which had bonds to 1 C and 1 H) to surface W (which had 2 O among its neighbours)": {"ang": [2.43], "bond_index_ICOBI": [0.16]}}, "height_of_its_lowest_O_over_the_outermost_O_ang": 0.86, "its_most_changed_bonds_free_and_adsorbed_ang": {"C–O": [[1.426, 1.472]], "O–H": [[0.96, 0.973]]}, "angles_free_and_adsorbed_deg": {"at its bonded O": [[108.3], [109.8]]}, "largest_move_in_the_slab_but_for_H_ang": {"W": 0.06}, "shortest_distance_to_its_periodic_images_ang": 7.9}, "parts_of_the_energy_eV": {"straining_the_slab": 0.08, "straining_the_adsorbate": 0.07, "joining_the_two_in_those_shapes": -1.18}, "rVV10's_term_within_the_whole_eV": -0.35, "bader_charges_e": {"net_on_the_adsorbate's_atoms": 0.06, "at_its_closest_bonds_before_and_after": {"surface W (which had 1 O among its neighbours)": [0.39, 0.54], "adsorbate O (which had bonds to 1 C and 1 H)": [-1.11, -1.17], "surface W (which had 2 O among its neighbours)": [0.64, 0.74]}}, "dipole_of_the_free_adsorbate_debye": 1.54, "work_function_clean_and_covered_eV": [5.13, 4.04], "d_band_centre_of_the_clean_site_from_the_fermi_level_eV": {"W": -0.18}, "other_relaxed_structures": [{"binding": "Its O is bonded to 1 W of the surface.", "closest_bonds": ["adsorbate O (which had bonds to 1 C and 1 H) to surface W (which had 1 O among its neighbours), 2.23 Å"], "energy_from_the_same_zero_eV": -1.02}], "structure": {"about": "In Å, from the slab's nearest atom, with z along the outward normal.", "cell_ang": [[10.951, 0.0, 0.0], [-3.65, 10.325, 0.0], [0.0, 0.0, 29.0]], "adsorbate": ["C -2.28 0.66 4.11", "C -1.21 1.00 3.10", "O -1.22 0.00 2.02", "H -2.09 -0.30 4.58", "H -3.26 0.64 3.63", "H -2.28 1.42 4.89", "H -1.41 1.95 2.60", "H -0.20 1.02 3.51", "H -1.29 -0.89 2.39"], "nearest_atoms_of_the_slab": ["W 0.00 0.00 0.00", "O -3.13 -1.77 1.16", "W -2.63 -0.06 0.03", "O -4.05 0.86 1.17", "W -0.91 2.64 -0.09", "O 0.53 3.43 1.15", "O 1.46 0.86 1.18", "W -1.73 -2.68 -0.02", "W -3.54 2.51 0.00", "W 0.90 -2.55 -0.04", "O -2.22 -4.32 1.15"]}}, "as_the_other_functionals_relaxed_it": {"rev-vdW-DF2": {"lattice_longer_by_percent": 0.3, "bond_from_its_O_to_W_ang": 2.37}, "vdW-DF2": {"lattice_longer_by_percent": 2.7, "binding": "Its O is bonded to 1 W of the surface.", "bond_from_its_O_to_W_ang": 2.43}}, "orbital_levels_from_the_vacuum_eV": {"about": "An empty level within 1.2 eV of the vacuum is left out.", "r²SCAN+rVV10": {"free_adsorbate": {"highest_filled": -6.51}}}, "runs_below": "They are those on the slab with its adsorbate, and any that ran out of memory. The references' had like inputs, and are left out with their warnings. The first steps were stopped after six on purpose, which the DFT code can call a failure.", "run_times": ["relaxations with a learned potential, and not DFT (81 atoms): 38 s on one shared H100.", "search for poses with the learned potential PET-MAD-S 1.6.0 and D3 (81 atoms): 1,288 s on 16 vCPUs (AMD EPYC).", "r²SCAN+rVV10 first steps from several poses in the DFT code, 3 runs (81 atoms): 1,294 to 2,927 s each on 8 vCPUs (AMD EPYC).", "r²SCAN+rVV10 relaxation, 4 runs (81 atoms): 506 to 1,217 s each on 8 vCPUs (AMD EPYC).", "r²SCAN+rVV10 single point, 3 runs (81 atoms): 328 to 471 s each on 16 vCPUs (AMD EPYC).", "run in the DFT code that needed more memory, 2 runs: 469 to 581 s each on 8 vCPUs (AMD EPYC, Intel Xeon).", "rev-vdW-DF2 relaxation (81 atoms): 712 s on 8 vCPUs (AMD EPYC).", "rev-vdW-DF2 single point (81 atoms): 103 s on 16 vCPUs (AMD EPYC).", "vdW-DF2 relaxation (81 atoms): 1,492 s on 16 vCPUs (AMD EPYC).", "vdW-DF2 single point (81 atoms): 115 s on 16 vCPUs (Intel Xeon)."]}